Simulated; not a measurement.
{"formula": "TiSiTe3", "space_group": "R-3", "property": "refractive index and optical absorption", "method": {"name": "r²SCAN+rVV10 by independent particles, moved to HSE06's gap, without excitons, local fields, phonons or spin–orbit coupling", "program": "dft", "known_error": "We have no test on magnets, and in our tests on 54 other crystals with direct gaps over 1.2 eV, it missed the refractive index measured below the gap by 3% on average."}, "notes": ["The shift exceeds the gap that it corrects, so the strength of the absorption near the edge is uncertain. Where that absorption is strong, the index is uncertain too, even at long wavelengths. In a magnet one shift for all transitions is crude, and those within an ion's own shell, which colour many such crystals, are missing. Its magnetic order, with its orbitals, has less symmetry than the given structure, and so adds to any difference between polarisations. Domains, or warmth, would average that part out. Local fields would lower the index and the absorption most for light polarised perpendicular to its layers. In our tests on four layered semiconductors, that index less the one within the layers was 0.2 to 0.6 too high, so a large birefringence may be half the real one, and a small one many times too small or of the wrong sign. If p, d or f levels of Te form a band edge, spin–orbit coupling mixes them, which can brighten a weak or forbidden transition, though not one that parity forbids, and can shrink the spread between polarisations.", "HSE06 can hold up moments and open a false gap in a compound that is really a metal, as many with one d electron or a mixed valence are.", "The onsets share the error of HSE06's gap. In our tests on 44 magnetic insulators of 3d metals, HSE06 missed the measured gap, mostly an edge of absorption, by 0.7 eV on average, and was usually too wide.", "The remaining notes are on the crystal's structure and ground state.", "Without a U, the gap in r²SCAN+rVV10 of a compound with moments on an open d shell can be several times too narrow.", "r²SCAN+rVV10 can choose the wrong magnetic order, or give one to a crystal that really has none."], "caution": "Some of these results are doubtful; see the notes after them.", "structure": {"cell": {"a": 6.86, "c": 21.079}, "sites": [["Ti", "6c", 0, 0, 0.1662], ["Si", "6c", 0, 0, 0.4458], ["Te", "18f", 0.0011, 0.3542, 0.4147]], "relaxed_in": "r²SCAN+rVV10", "starting_structure": "a calculated one from the Alexandria database"}, "values": {"refractive_index_at_long_wavelengths": 3.45, "electronic_permittivity": 11.9, "refractive_index_at_589_nm": 3.19, "refractive_index_at_589_nm_by_polarisation": {"across c": 3.36, "along c": 3.44}, "birefringence_at_long_wavelengths": 0.927, "birefringence_at_589_nm": 0.749, "abbe_number": null, "onset_of_direct_absorption_at_1_per_μm_eV": 1.41, "onset_above_band_gap_eV": 0.3, "onset_of_direct_absorption_at_10_per_μm_eV": 1.46, "direct_absorption_at_589_nm_per_μm": 44, "efficiency_of_an_ideal_solar_cell_0.5_μm_thick_by_direct_absorption_percent": 24.1}, "ground_state": {"method": "r²SCAN+rVV10", "program": "dft", "energy_above_hull_meV_per_atom": 31, "magnetic_order": "antiferromagnetic", "kind_of_order_is_decided_in_this_method": false}, "notes_on_the_results": {"notes": ["Every transition is moved up by 1.03 eV, which makes the least direct gap 1.41 eV, as in HSE06. The band gap in HSE06 is 1.10 eV, and without phonons nothing is absorbed between the two.", "The transition across r²SCAN+rVV10's least direct gap is weak: its Kane energy 2|p|²/m is 0.05 eV, as a mean over polarisations (0.08 across c and 0.00 along c). The first transition at that point whose mean Kane energy is 1 eV or more lies 2.75 eV higher. But absorption is strong just above that gap, so the transition across the least direct gap doesn't describe the edge.", "Some polarisation reaches 1 per μm at 1.41 eV, and at 1.53 eV all of them do, a spread of 0.13 eV. By axis, it is first reached at 1.41 eV across c and 1.53 eV along c.", "Up to 8 eV, the mean ε₂, smoothed, has peaks of 10 at 1.6 eV, 11 at 2.1 eV and 14 at 5.5 eV.", "Light of 589 nm lies above the direct gap, so the index there is the real part of a complex one, which we haven't tested and which can change fast with the wavelength. The mean index doesn't rise from 656 nm to 486, where it is 3.94 and 3.04, so it has no Abbe number.", "Sunlight (AM1.5G) offers 44.2 mA/cm² above the band gap of 1.10 eV, of which a film 500 nm thick on a mirror, with no reflection at its front, absorbs 32.6 by direct transitions. With only the radiative loss of a perfect absorber with that gap, a film's efficiency would be 24.1%. With so indirect a gap a real film also absorbs with a phonon's help, as silicon does, and could be far more efficient. That is as uncertain as the absorption near the edge.", "The order of its spins splits polarisations that the given structure makes alike, so the spread of the onsets is unsure, and the birefringence may owe something to that order.", "The remaining notes are on the crystal's structure and ground state.", "The magnetic order is undecided, since the states that were compared may fill their orbitals differently.", "In its magnetic order, a distortion strains the crystal by up to 0.7% and shifts atoms by up to 0.06 Å, which is averaged out in the structure that is given."]}, "run_times": {"this_property": ["HSE06 single point with band energies (20 atoms, 18 k-points, bands at 14 k-points, spin-polarised): 3.8 min on 32 vCPUs (AMD EPYC).", "r²SCAN+rVV10 single point with independent-particle optics, 2 runs (20 atoms, 72 k-points, spin-polarised): 2.8 min (1 k-point for the optics, 46 empty bands) and 59 min (121 empty bands) on 16 vCPUs (AMD EPYC).", "Together these used 19 vCPU-hours."]}}